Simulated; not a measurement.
{"series": "Ions by the loss of H from MH3(NHMe), in the gas", "what_changes": "the central atom, M", "about": "These values are gathered from the members' own records, and the series may have further members that aren't given here. A pair of members is compared in the methods that have both. The methods disagree on it if two put it in opposite orders, each by more than any stated margin, and it's otherwise too close to tell if one is within that margin. Signs are counted likewise. A percentage is null where the mean size is within the margin. Agreement between methods doesn't show that they're right.", "quantities": [{"quantity": "the threshold at 0 K of dissociative attachment, with the electron on what is lost, in eV", "methods_and_checks": ["A threshold is the least energy that an electron has to bring for the parts at rest, with no barrier or resonance calculated, and a negative one means that the step gives out energy. Single points in PySCF, in a triple-zeta basis with diffuse functions (quadruple zeta for CCSD(T)), on ωB97X-D3(BJ) structures, with a shared spin–orbit shift and, unless the value is vertical, zero-point energy. A member may never have been made. Each ion has the lowest form that any start reached. Other isomers weren't searched for, and may lie lower. Thresholds of attachment aren't checked against measurements."], "members": [{"member": "e⁻ + SiH3(NHMe) → SiH2(NHMe) + H⁻", "ωB97M-V": 3.07, "PBE0-D3(BJ)": 3.02, "r²SCAN-D4": 2.92, "B2GP-PLYP-D3(BJ)": 3.22, "CCSD(T)": 3.11}, {"member": "e⁻ + GeH3(NHMe) → GeH2(NHMe) + H⁻", "ωB97M-V": 2.61, "PBE0-D3(BJ)": 2.66, "r²SCAN-D4": 2.55, "B2GP-PLYP-D3(BJ)": 2.82, "CCSD(T)": 2.72}, {"member": "e⁻ + SnH3(NHMe) → SnH2(NHMe) + H⁻", "ωB97M-V": 2.28, "PBE0-D3(BJ)": 2.31, "r²SCAN-D4": 2.18, "B2GP-PLYP-D3(BJ)": 2.45, "CCSD(T)": 2.35}], "agreement": {"margin": 0.05, "all methods": {"on_each_member's_sign": {"agree": 3, "disagree": 0}, "on_each_pair's_order": {"agree": 3, "disagree": 0}}, "PBE0-D3(BJ) against ωB97M-V": {"on_each_member's_sign": {"agree": 3, "disagree": 0}, "on_each_pair's_order": {"agree": 3, "disagree": 0}, "mean_difference": 0.01, "mean_absolute_difference_as_percent_of_the_mean_size": 1.6, "mean_absolute_difference_in_changes_between_members_as_percent_of_their_mean_size": 12.7}, "r²SCAN-D4 against ωB97M-V": {"on_each_member's_sign": {"agree": 3, "disagree": 0}, "on_each_pair's_order": {"agree": 3, "disagree": 0}, "mean_difference": -0.103, "mean_absolute_difference_as_percent_of_the_mean_size": 3.9, "mean_absolute_difference_in_changes_between_members_as_percent_of_their_mean_size": 11.4}, "B2GP-PLYP-D3(BJ) against ωB97M-V": {"on_each_member's_sign": {"agree": 3, "disagree": 0}, "on_each_pair's_order": {"agree": 3, "disagree": 0}, "mean_difference": 0.177, "mean_absolute_difference_as_percent_of_the_mean_size": 6.7, "mean_absolute_difference_in_changes_between_members_as_percent_of_their_mean_size": 7.6}, "CCSD(T) against ωB97M-V": {"on_each_member's_sign": {"agree": 3, "disagree": 0}, "on_each_pair's_order": {"agree": 3, "disagree": 0}, "mean_difference": 0.0733, "mean_absolute_difference_as_percent_of_the_mean_size": 2.8, "mean_absolute_difference_in_changes_between_members_as_percent_of_their_mean_size": 8.9}}}, {"quantity": "the threshold at 0 K of dissociative ionisation, in eV", "methods_and_checks": ["A threshold is the least energy that an electron has to bring for the parts at rest, with no barrier or resonance calculated, and a negative one means that the step gives out energy. Single points in PySCF, in a triple-zeta basis with diffuse functions (quadruple zeta for CCSD(T)), on ωB97X-D3(BJ) structures, with a shared spin–orbit shift and, unless the value is vertical, zero-point energy. A member may never have been made. Each ion has the lowest form that any start reached. Other isomers weren't searched for, and may lie lower. The check that follows covers only the members that are marked as within it. On 16 measured thresholds of dissociative ionisation (of halomethanes, three hydrides and three carbonyls), ωB97M-V is off by a mean of 0.25 eV (2.1%), which passes the limit of 3% that was set beforehand, as do its trends."], "members": [{"member": "e⁻ + GeH3(NHMe) → GeH2(NHMe)⁺ + H + 2 e⁻", "ωB97M-V": 9.96, "PBE0-D3(BJ)": 9.89, "r²SCAN-D4": 9.95, "B2GP-PLYP-D3(BJ)": 9.86, "CCSD(T)": 9.98}, {"member": "e⁻ + SnH3(NHMe) → SnH2(NHMe)⁺ + H + 2 e⁻", "ωB97M-V": 9.78, "PBE0-D3(BJ)": 9.66, "r²SCAN-D4": 9.71, "B2GP-PLYP-D3(BJ)": 9.63, "CCSD(T)": 9.77}], "agreement": {"margin": 0.05, "all methods": {"on_each_member's_sign": {"agree": 2, "disagree": 0}, "on_each_pair's_order": {"agree": 1, "disagree": 0}}, "PBE0-D3(BJ) against ωB97M-V": {"on_each_member's_sign": {"agree": 2, "disagree": 0}, "on_each_pair's_order": {"agree": 1, "disagree": 0}, "mean_difference": -0.095, "mean_absolute_difference_as_percent_of_the_mean_size": 1.0, "mean_absolute_difference_in_changes_between_members_as_percent_of_their_mean_size": 27.8}, "r²SCAN-D4 against ωB97M-V": {"on_each_member's_sign": {"agree": 2, "disagree": 0}, "on_each_pair's_order": {"agree": 1, "disagree": 0}, "mean_difference": -0.04, "mean_absolute_difference_as_percent_of_the_mean_size": 0.4, "mean_absolute_difference_in_changes_between_members_as_percent_of_their_mean_size": 33.3}, "B2GP-PLYP-D3(BJ) against ωB97M-V": {"on_each_member's_sign": {"agree": 2, "disagree": 0}, "on_each_pair's_order": {"agree": 1, "disagree": 0}, "mean_difference": -0.125, "mean_absolute_difference_as_percent_of_the_mean_size": 1.3, "mean_absolute_difference_in_changes_between_members_as_percent_of_their_mean_size": 27.8}, "CCSD(T) against ωB97M-V": {"on_each_member's_sign": {"agree": 2, "disagree": 0}, "on_each_pair's_order": {"agree": 1, "disagree": 0}, "mean_difference": 0.005, "mean_absolute_difference_as_percent_of_the_mean_size": 0.2, "mean_absolute_difference_in_changes_between_members_as_percent_of_their_mean_size": 16.7}}}, {"quantity": "the threshold at 0 K of dissociative attachment, with the electron on what remains, in eV", "methods_and_checks": ["A threshold is the least energy that an electron has to bring for the parts at rest, with no barrier or resonance calculated, and a negative one means that the step gives out energy. Single points in PySCF, in a triple-zeta basis with diffuse functions (quadruple zeta for CCSD(T)), on ωB97X-D3(BJ) structures, with a shared spin–orbit shift and, unless the value is vertical, zero-point energy. A member may never have been made. Each ion has the lowest form that any start reached. Other isomers weren't searched for, and may lie lower. Thresholds of attachment aren't checked against measurements."], "members": [{"member": "e⁻ + GeH3(NHMe) → GeH2(NHMe)⁻ + H", "ωB97M-V": 1.89, "PBE0-D3(BJ)": 1.87, "r²SCAN-D4": 1.86, "B2GP-PLYP-D3(BJ)": 1.95, "CCSD(T)": 1.96}, {"member": "e⁻ + SnH3(NHMe) → SnH2(NHMe)⁻ + H", "ωB97M-V": 1.22, "PBE0-D3(BJ)": 1.16, "r²SCAN-D4": 1.13, "B2GP-PLYP-D3(BJ)": 1.17, "CCSD(T)": 1.2}], "agreement": {"margin": 0.05, "all methods": {"on_each_member's_sign": {"agree": 2, "disagree": 0}, "on_each_pair's_order": {"agree": 1, "disagree": 0}}, "PBE0-D3(BJ) against ωB97M-V": {"on_each_member's_sign": {"agree": 2, "disagree": 0}, "on_each_pair's_order": {"agree": 1, "disagree": 0}, "mean_difference": -0.04, "mean_absolute_difference_as_percent_of_the_mean_size": 2.6, "mean_absolute_difference_in_changes_between_members_as_percent_of_their_mean_size": 6.0}, "r²SCAN-D4 against ωB97M-V": {"on_each_member's_sign": {"agree": 2, "disagree": 0}, "on_each_pair's_order": {"agree": 1, "disagree": 0}, "mean_difference": -0.06, "mean_absolute_difference_as_percent_of_the_mean_size": 3.9, "mean_absolute_difference_in_changes_between_members_as_percent_of_their_mean_size": 9.0}, "B2GP-PLYP-D3(BJ) against ωB97M-V": {"on_each_member's_sign": {"agree": 2, "disagree": 0}, "on_each_pair's_order": {"agree": 1, "disagree": 0}, "mean_difference": 0.005, "mean_absolute_difference_as_percent_of_the_mean_size": 3.5, "mean_absolute_difference_in_changes_between_members_as_percent_of_their_mean_size": 16.4}, "CCSD(T) against ωB97M-V": {"on_each_member's_sign": {"agree": 2, "disagree": 0}, "on_each_pair's_order": {"agree": 1, "disagree": 0}, "mean_difference": 0.025, "mean_absolute_difference_as_percent_of_the_mean_size": 2.9, "mean_absolute_difference_in_changes_between_members_as_percent_of_their_mean_size": 13.4}}}]}